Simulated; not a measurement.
{"material": "amorphous Ge₇₀Zr₃₀ oxide", "family": "optical oxide films and glasses", "design": {"base": "Ge", "second": "Zr", "second_percent": 30, "third": null, "third_percent": 0, "fourth": null, "fourth_percent": 0}, "nominal_atomic_percent": {"Ge": 23.33, "O": 66.67, "Zr": 10.0}, "method": "One cell of this glass, which learned potentials quenched from the melt and DFT then relaxed. One cell's values scatter about the glass's. Springs kept the hot anions from pairing. So fast a quench leaves more disorder than a real glass has, and the composition may really crystallise or unmix. VASP then calculated the cells in r²SCAN+rVV10 at one k-point, without spin. A learned potential proposes how the ions follow a strain or a field, and directions in which it slides are pinned. That can leave one cell's modulus a fifth too high. The moduli are Voigt's averages, an upper bound. Neighbours are counted within 1.32 times the cation's usual distance to its three nearest anions, and their means are over the cations. The mean bond length averages each kind of bond's median. The formation energy is from the elements' crystals and molecules, with no correction. The electrons' responses are plain r²SCAN's. The spectrum is of independent electrons on a finer mesh, with the empty bands raised by HSE06's shift. Tauc's line is fitted where α is 30,000 to 200,000 per cm, and no gap is given where it ends well below the cells' lowest transitions. The index is at 633 nm, from ε∞ in a finite field, with that spectrum's dispersion.", "check_against_measurements": {"summary": "Against measurements on dense films and bulk glasses of oxides and oxynitrides, this method's mean error, and its root-mean-square error in a change, were: density 1% low and 5% (45 cases); Young's modulus 18% low and 21% (29 cases); index 1% high and 3% (34 cases); dielectric constant κ 3% low and 37% (76 cases); Tauc gap 13% low and 23% (31 cases, and 1 with no value). Over amorphous materials of all sorts, they were 1% high and 2% for 50 bond lengths, and 1% high and 13% for 53 coordination numbers. No formation energy or thermal conductivity was compared.", "properties": {"density": {"bar": "met", "least_change_taken_as_resolved": "12%"}, "Young's modulus": {"bar": "missed, with an error in a change of 21% (23% among films), against a bar of 11% and 64% for predicting no change", "least_change_taken_as_resolved": "26%"}, "refractive index": {"bar": "missed, with an error in a change of 4.1% among films, against a bar of 3.5% and 19% for predicting no change", "least_change_taken_as_resolved": "7%"}, "dielectric constant κ": {"bar": "missed, with an error in a change of 37% (45% among films), against a bar of 15% and 90% for predicting no change", "least_change_taken_as_resolved": "57%"}, "Tauc gap": {"bar": "missed, with an error in a change of 23%, against a bar of 9% and 39% for predicting no change", "least_change_taken_as_resolved": "26%"}, "mean bond length": {"bar": "missed, with an error in a change of 2.7% among films, against a bar of 2% and 22% for predicting no change", "least_change_taken_as_resolved": "4%"}, "mean coordination number": {"bar": "missed, with an error in a change of 13% (15% among films), against a bar of 10% and 69% for predicting no change", "least_change_taken_as_resolved": "17%"}}}, "known_limit": "In the comparison with measurements, five of nine films with much La or Zr had a calculated κ of 1.6 to 1.8 times the measured one, though two of LaLuO₃ had a third too little. So a rise in κ that comes from adding either may not be real.", "atoms_in_the_cell": {"Ge": 23, "O": 66, "Zr": 10}, "density_g_per_cm3": 4.266, "youngs_modulus_gpa": 80.04, "mean_coordination": 5.0, "mean_bond_length_angstrom": 1.924, "formation_energy_ev_per_atom": -2.285, "static_dielectric_constant": 9.215, "refractive_index": 1.811, "tauc_gap_ev": 5.047, "bulk_modulus_gpa": 61.481, "shear_modulus_gpa": 31.192, "electronic_dielectric_constant": 3.197, "hse06_gap_between_levels_at_gamma_ev": 4.908, "failures": [], "structure_from_the_learned_potential": {"cubic_cell_side_angstrom": 11.274, "positions_angstrom": {"Ge": [[8.316, 9.636, 4.505], [0.599, 11.102, 3.915], [2.883, 4.431, 0.172], [10.27, 3.945, 1.226], [9.873, 2.33, 3.692], [7.325, 7.255, 6.093], [2.909, 10.324, 11.145], [5.456, 3.313, 3.46], [7.496, 5.417, 9.603], [2.549, 9.252, 8.159], [7.317, 9.885, 1.431], [0.308, 10.96, 7.119], [5.875, 4.502, 7.173], [3.739, 0.764, 3.851], [7.978, 10.375, 7.475], [3.173, 1.341, 7.913], [0.875, 6.311, 1.883], [8.336, 8.596, 10.106], [3.625, 5.004, 5.198], [4.345, 9.353, 2.357], [4.907, 8.967, 6.999], [5.911, 3.733, 0.216], [1.621, 6.349, 7.137]], "O": [[9.019, 6.443, 6.256], [10.34, 0.61, 3.619], [8.152, 8.544, 7.18], [7.41, 0.719, 8.007], [0.92, 10.359, 5.512], [2.879, 2.796, 0.875], [6.946, 11.207, 0.379], [4.29, 4.185, 6.608], [7.247, 8.216, 4.608], [6.089, 10.207, 6.777], [7.299, 4.751, 11.192], [4.901, 1.125, 7.934], [3.88, 2.455, 3.288], [4.86, 4.913, 3.937], [5.978, 2.347, 10.466], [4.436, 0.376, 5.341], [8.41, 8.813, 0.555], [10.022, 4.557, 10.921], [4.324, 11.125, 2.507], [2.008, 9.328, 9.959], [8.93, 2.999, 4.967], [8.129, 10.335, 2.917], [7.508, 7.141, 9.665], [1.566, 4.443, 10.332], [7.539, 9.94, 9.292], [9.99, 8.47, 9.547], [1.346, 7.062, 3.314], [4.282, 9.259, 8.616], [2.309, 7.355, 8.444], [6.953, 3.117, 7.013], [11.198, 2.432, 9.499], [0.188, 3.029, 4.059], [9.876, 10.321, 7.457], [0.681, 9.218, 7.821], [4.329, 11.1, 10.527], [5.951, 5.11, 8.783], [5.653, 7.425, 6.752], [10.756, 5.306, 2.244], [7.994, 11.019, 5.621], [0.027, 1.334, 6.646], [10.524, 3.875, 7.062], [2.089, 11.142, 7.952], [5.934, 8.887, 1.849], [6.24, 2.268, 4.556], [3.8, 8.612, 3.808], [1.586, 4.626, 7.38], [1.177, 9.707, 3.122], [2.601, 2.135, 6.499], [9.862, 8.976, 5.027], [0.648, 7.316, 5.988], [4.537, 4.851, 11.223], [11.248, 6.439, 8.4], [6.162, 3.352, 1.901], [1.643, 0.185, 0.237], [2.224, 5.086, 1.744], [3.245, 9.064, 1.03], [9.175, 2.961, 2.196], [6.865, 5.438, 5.994], [3.188, 9.082, 6.389], [2.23, 4.12, 4.594], [2.81, 2.123, 9.4], [0.727, 7.116, 0.359], [0.399, 2.825, 1.296], [1.932, 1.057, 3.658], [8.767, 4.731, 8.602], [2.967, 6.5, 5.778]], "Zr": [[8.679, 4.292, 6.46], [1.392, 2.007, 10.754], [1.956, 8.426, 4.592], [10.211, 8.167, 6.856], [10.94, 4.346, 9.091], [6.203, 1.085, 6.261], [0.918, 3.074, 6.111], [1.882, 3.133, 2.778], [6.106, 0.46, 9.896], [0.569, 7.815, 9.81]]}}, "structure_relaxed_by_dft": {"cubic_cell_side_angstrom": 11.231, "positions_angstrom": {"Ge": [[8.319, 9.606, 4.481], [0.595, 11.045, 3.894], [2.854, 4.439, 0.149], [10.206, 3.94, 1.211], [9.81, 2.294, 3.66], [7.298, 7.224, 6.047], [2.905, 10.279, 11.155], [5.432, 3.319, 3.431], [7.46, 5.397, 9.569], [2.547, 9.232, 8.162], [7.301, 9.848, 1.421], [0.304, 10.922, 7.107], [5.84, 4.481, 7.138], [3.723, 0.75, 3.833], [7.949, 10.342, 7.447], [3.164, 1.356, 7.876], [0.856, 6.294, 1.908], [8.309, 8.561, 10.062], [3.608, 5.008, 5.154], [4.354, 9.271, 2.371], [4.896, 8.931, 6.992], [5.871, 3.716, 0.199], [1.626, 6.32, 7.129]], "O": [[8.994, 6.406, 6.223], [10.281, 0.575, 3.587], [8.12, 8.508, 7.141], [7.397, 0.74, 7.98], [0.936, 10.333, 5.5], [2.873, 2.796, 0.846], [6.912, 11.171, 0.378], [4.273, 4.133, 6.537], [7.229, 8.192, 4.565], [6.08, 10.172, 6.777], [7.272, 4.73, 11.159], [4.889, 1.125, 7.901], [3.857, 2.448, 3.271], [4.829, 4.93, 3.877], [5.947, 2.347, 10.387], [4.437, 0.357, 5.32], [8.418, 8.785, 0.554], [9.957, 4.581, 10.873], [4.304, 11.052, 2.491], [1.991, 9.302, 9.956], [8.875, 2.954, 4.943], [8.113, 10.322, 2.899], [7.446, 7.122, 9.63], [1.526, 4.487, 10.276], [7.5, 9.901, 9.255], [9.944, 8.398, 9.451], [1.351, 7.012, 3.348], [4.288, 9.232, 8.617], [2.313, 7.328, 8.445], [6.927, 3.098, 6.991], [11.142, 2.409, 9.463], [0.175, 2.994, 4.021], [9.833, 10.279, 7.452], [0.683, 9.183, 7.805], [4.292, 11.078, 10.502], [5.911, 5.088, 8.749], [5.634, 7.387, 6.726], [10.703, 5.272, 2.267], [7.971, 10.991, 5.592], [0.005, 1.333, 6.626], [10.486, 3.858, 7.031], [2.08, 11.112, 7.959], [5.943, 8.814, 1.846], [6.216, 2.285, 4.537], [3.816, 8.551, 3.836], [1.601, 4.589, 7.337], [1.199, 9.651, 3.104], [2.59, 2.101, 6.431], [9.861, 8.949, 5.016], [0.655, 7.296, 5.977], [4.513, 4.858, 11.173], [11.217, 6.412, 8.348], [6.139, 3.313, 1.874], [1.633, 0.187, 0.29], [2.21, 5.079, 1.73], [3.252, 8.976, 1.037], [9.112, 2.932, 2.164], [6.827, 5.407, 5.945], [3.176, 9.061, 6.393], [2.199, 4.138, 4.552], [2.799, 2.17, 9.35], [0.696, 7.113, 0.392], [0.389, 2.824, 1.262], [1.918, 1.052, 3.638], [8.73, 4.723, 8.559], [2.98, 6.496, 5.786]], "Zr": [[8.645, 4.268, 6.425], [1.386, 1.984, 10.714], [1.955, 8.399, 4.603], [10.174, 8.116, 6.877], [10.887, 4.321, 9.057], [6.198, 1.09, 6.225], [0.91, 3.063, 6.066], [1.872, 3.126, 2.756], [6.079, 0.451, 9.839], [0.584, 7.779, 9.792]]}}, "run_times": ["melt and quench on the learned potential PET-MAD-S 1.6, 6 runs (99 to 102 atoms): 5,476 to 8,681 s each on 4 vCPUs (AMD EPYC).", "r²SCAN+rVV10 relaxation in VASP, 6 runs (99 to 102 atoms): 754 to 2,778 s each on 16 vCPUs (AMD EPYC, Intel Xeon).", "r²SCAN response to a field in VASP, 4 runs (99 to 102 atoms): 1,684 to 2,890 s each on 16 vCPUs (AMD EPYC, Intel Xeon).", "r²SCAN+rVV10 force constants in VASP, 4 runs (99 to 102 atoms): 931 to 1,558 s each on 16 vCPUs (AMD EPYC, Intel Xeon).", "r²SCAN+rVV10 elastic constants in VASP, 6 runs (99 to 102 atoms): 1,522 to 2,620 s each on 16 vCPUs (AMD EPYC, Intel Xeon).", "HSE06 levels in VASP, 4 runs (99 to 102 atoms): 302 to 535 s each on 16 vCPUs (Intel Xeon).", "r²SCAN optical spectrum in VASP, 4 runs (99 to 102 atoms): 758 to 1,314 s each on 16 vCPUs (AMD EPYC, Intel Xeon)."]}